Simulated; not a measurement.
{"formula": "Ba2Ca2Sb2S", "space_group": "I4/mmm", "property": "band gap", "method": {"name": "HSE06, without phonons or spin–orbit coupling, but for the values that name the coupling", "program": "dft", "known_error": "In our tests on 150 semiconductors to which it gave 1 to 4 eV, HSE06 missed the measured gap by 0.3 eV on average, and was up to about 1 eV too narrow in ionic ones."}, "notes": ["The change that spin–orbit coupling makes to the gap is from HSE06 made self-consistent with it.", "In our tests on 16 gaps under 4 eV, HSE06 with the coupling was 0.2 eV narrower than measured on average, and it can be 1 eV narrower in an ionic crystal.", "Coordinates of k are in the reciprocal axes of the conventional cell."], "values": {"band_gap_eV": 1.09, "gap_type": "direct", "valence_top_at": "zone-boundary point k = (0, 0, 1)", "conduction_bottom_at": "zone-boundary point k = (0, 0, 1)", "least_direct_gap_eV": 1.09, "band_gap_with_spin_orbit_eV": 0.88, "least_direct_gap_with_spin_orbit_eV": 0.88}, "structure": {"cell": {"a": 5.221, "c": 17.949}, "sites": [["Ba", "4e", 0, 0, 0.1742], ["Ca", "4c", 0, 0.5, 0], ["Sb", "4e", 0, 0, 0.3738], ["S", "2a", 0, 0, 0]], "relaxed_in": "r²SCAN+rVV10", "starting_structure": "a calculated one from the Alexandria database"}, "ground_state": {"method": "r²SCAN+rVV10", "program": "dft", "energy_above_hull_meV_per_atom": 0, "band_gap_eV": 0.85, "band_gap_with_spin_orbit_eV": 0.66, "magnetic_order": "none"}, "run_times": {"this_property": ["HSE06 single point with band energies, 2 runs (7 atoms): 11 s (25 k-points, bands at 1 k-point) and 21 s (75 k-points, bands at 2 k-points) on 16 vCPUs (AMD EPYC).", "HSE06+SOC single point with band energies (7 atoms, 25 k-points, bands at 1 k-point): 76 s on 16 vCPUs (AMD EPYC).", "Together these used 29 vCPU-minutes."]}}